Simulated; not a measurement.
{"formula": "La4InSi3", "space_group": "Pmm2", "property": "electric field gradients and quadrupole couplings", "method": {"name": "r²SCAN", "program": "dft", "known_error": "In our tests on 74 crystals, none a known magnet or with a U, 83 quadrupole couplings lay typically 10% from the measured ones, but small ones can be far off, and in four salts with nearly degenerate d orbitals Fe's Mössbauer splittings were mostly 1.6 to 3 times too large."}, "notes": ["The gradients are for atoms at rest. Vzz is the tensor's principal value of largest size. A coupling is the size of eQVzz/h, for the isotope's tabulated quadrupole moment Q (Stone, IAEA, INDC(NDS)-0833, 2021). A site's number counts its element's sites in the structure's order.", "Spin–orbit coupling is left out, which can move the gradients at and beside In. In our tests it moved some heavy elements' by next to nothing, and Bi's in Bi₂Se₃ by over half.", "The gradients are those of the magnetic state, whose order, uneven filling of the orbitals or slight distortion can give a site a gradient or an asymmetry that the structure's symmetry forbids. Where it makes a site's atoms differ, the largest is given. An NQR line leaves out the hyperfine field of that order, which would split it.", "The remaining notes are on the crystal's structure and ground state.", "r²SCAN can give a metal moments that are too large, or that the real one lacks, and can choose the wrong order."], "caution": "Some of these results are doubtful; see the notes after them.", "values": {"sites": {"La1": {"Vzz_1e21_V_per_m2": -2.06, "asymmetry": 0.1, "isotope": "139La", "quadrupole_coupling_size_MHz": 10.3, "highest_NQR_line_MHz": 2.2}, "La2": {"Vzz_1e21_V_per_m2": -2.8, "asymmetry": 0.63, "isotope": "139La", "quadrupole_coupling_size_MHz": 13.9, "highest_NQR_line_MHz": 2.86}, "La3": {"Vzz_1e21_V_per_m2": 1.48, "asymmetry": 0.84, "isotope": "139La", "quadrupole_coupling_size_MHz": 7.38, "highest_NQR_line_MHz": 1.46}, "La4": {"Vzz_1e21_V_per_m2": -6.48, "asymmetry": 0.22, "isotope": "139La", "quadrupole_coupling_size_MHz": 32.3, "highest_NQR_line_MHz": 6.88}, "In": {"Vzz_1e21_V_per_m2": 7.97, "asymmetry": 0.76, "Vzz_axis": "along a", "isotope": "115In", "quadrupole_coupling_size_MHz": 149, "highest_NQR_line_MHz": 23.6}, "Si1": {"Vzz_1e21_V_per_m2": 3.36, "asymmetry": 0.94}, "Si2": {"Vzz_1e21_V_per_m2": -1.86, "asymmetry": 0.06}, "Si3": {"Vzz_1e21_V_per_m2": -3.31, "asymmetry": 0.97}}}, "structure": {"cell": {"a": 4.147, "b": 4.611, "c": 11.605}, "sites": [["La", "1a", 0, 0, 0], ["La", "1b", 0, 0.5, 0.4849], ["La", "1c", 0.5, 0, 0.2742], ["La", "1d", 0.5, 0.5, 0.7853], ["In", "1a", 0, 0, 0.7015], ["Si", "1b", 0, 0.5, 0.2003], ["Si", "1c", 0.5, 0, 0.5534], ["Si", "1d", 0.5, 0.5, 0.0718]], "relaxed_in": "r²SCAN", "starting_structure": "a guess, made by putting other elements into another crystal's structure, and relaxing or resizing it with learned potentials"}, "ground_state": {"method": "r²SCAN", "program": "dft", "energy_above_hull_meV_per_atom": 29, "magnetic_order": "ferrimagnetic", "kind_of_order_is_decided_in_this_method": false}, "notes_on_the_results": {"notes": ["By Löwdin's projections, In's p orbital along the axis of Vzz holds 0.66 electrons, and the two across it 0.83 each on average. These counts move charge from anions to cations, so they compare only between sites with like neighbours, and to about 0.03 electron. In our tests an imbalance of under 0.2 electron followed the gradient poorly.", "At La1, La2, La3, La4, Si1, Si2 and Si3, a coarser mesh of k-points may change the gradient by up to a quarter, or by 0.04 × 10²¹ V/m² where it is small.", "Where the asymmetry is near 1, Vzz's sign and axis say little."]}, "run_times": {"this_property": ["r²SCAN single point with electric field gradients, 2 runs (8 atoms, spin-polarised): 62 s (800 k-points) and 2.1 min (1,680 k-points) on 16 vCPUs (AMD EPYC).", "r²SCAN single point (8 atoms, 432 k-points, spin-polarised): 52 s on 16 vCPUs (AMD EPYC).", "Together these used 65 vCPU-minutes."]}}